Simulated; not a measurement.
{"series": "A film of tetragonal (P4mm) BaTiO₃ (001), 17 cation planes thick, at the polar bulk's lattice, between Ru-ended RuAl(001) electrodes", "what_changes": "the film's endings", "about": "These values are gathered from the members' own records, and the series may have further members that aren't given here. A pair of members is compared in the methods that have both. The methods disagree on it if two put it in opposite orders, each by more than any stated margin, and it's otherwise too close to tell if one is within that margin. Signs are counted likewise. A percentage is null where the mean size is within the margin. Agreement between methods doesn't show that they're right.", "quantities": [{"quantity": "the electron barrier at the top electrode, with the polarisation pointing towards it, with HSE06's band edges, in eV", "methods_and_checks": ["Each is a shorted, periodic stack at 0 K, relaxed in r²SCAN+rVV10 in VASP from one domain, with interfaces that the learned potential PET-MAD proposed. The other methods are single points on that structure. The electrodes are strained onto the film, by amounts and in cells that can differ between members. An alloy is one ordered arrangement. A stack with an electrode of pure Fe, Co or Ni has collinear spin, and any other has no spin, even if it's magnetic. A barrier is the distance from the Fermi level to the film's band edge, extrapolated to its outermost cations along the straight line of the electrostatic potential at its middle's atoms, whose slope is the field. In a polar (001) fluorite that line is fitted with a tail from each face, which falls to 31% a plane, so its field is the one that the middle would have without the faces' distortions. The values with HSE06's edges are r²SCAN+rVV10's, moved by HSE06's shift of the edge in the film's bulk, so for one bulk their changes are r²SCAN+rVV10's own. These ideal interfaces miss our marks against measured ones, which are rough, oxidised and full of defects. Our 52 barriers with HSE06's edges are a mean of 0.6 eV (28%) off, counting three that we couldn't calculate as wholly wrong, and their changes between electrodes 0.47 eV (94%), with 71% of signs right. In GaN the Fermi level always came out too near the valence band, by up to 1.2 eV. In our own tests, HSE06 in the whole stack differed from its edges alone by a mean of 0.15 eV, and by up to 0.7 (25%). An electrode twice as thick moved two stacks' barriers by up to 0.07 eV (3%), and Quantum ESPRESSO matched VASP's PBEsol barriers to a mean of 0.01 eV (under 1%). Faces of nearly the same energy can have very different barriers, and the search can miss a lower one. Between HfO₂, Hf₀.₅Zr₀.₅O₂ and ZrO₂ on one electrode, beyond the usual shift between those films, 30% of the barriers differed by over 0.25 eV (14% of their mean), and the worst by 2.5 eV, which can reverse the change on switching. So such a difference may come from the face that was found, and not from the film or electrode."]}, {"quantity": "the electron barrier at the top electrode, with the polarisation pointing towards it, in eV", "methods_and_checks": ["Each is a shorted, periodic stack at 0 K, relaxed in r²SCAN+rVV10 in VASP from one domain, with interfaces that the learned potential PET-MAD proposed. The other methods are single points on that structure. The electrodes are strained onto the film, by amounts and in cells that can differ between members. An alloy is one ordered arrangement. A stack with an electrode of pure Fe, Co or Ni has collinear spin, and any other has no spin, even if it's magnetic. A barrier is the distance from the Fermi level to the film's band edge, extrapolated to its outermost cations along the straight line of the electrostatic potential at its middle's atoms, whose slope is the field. In a polar (001) fluorite that line is fitted with a tail from each face, which falls to 31% a plane, so its field is the one that the middle would have without the faces' distortions. These ideal interfaces miss our marks against measured ones, which are rough, oxidised and full of defects. Our 52 barriers with HSE06's edges are a mean of 0.6 eV (28%) off, counting three that we couldn't calculate as wholly wrong, and their changes between electrodes 0.47 eV (94%), with 71% of signs right. In GaN the Fermi level always came out too near the valence band, by up to 1.2 eV. In our own tests, HSE06 in the whole stack differed from its edges alone by a mean of 0.15 eV, and by up to 0.7 (25%). An electrode twice as thick moved two stacks' barriers by up to 0.07 eV (3%), and Quantum ESPRESSO matched VASP's PBEsol barriers to a mean of 0.01 eV (under 1%). Faces of nearly the same energy can have very different barriers, and the search can miss a lower one. Between HfO₂, Hf₀.₅Zr₀.₅O₂ and ZrO₂ on one electrode, beyond the usual shift between those films, 30% of the barriers differed by over 0.25 eV (14% of their mean), and the worst by 2.5 eV, which can reverse the change on switching. So such a difference may come from the face that was found, and not from the film or electrode."], "members": [{"member": "ending in BaO", "note": "It has doubts on the k-mesh and a barrier that electrons in the film probably pin. ", "PBEsol": -0.2, "LDA": -0.2}, {"member": "ending in TiO₂", "note": "It has doubts on the k-mesh and spin. ", "r²SCAN+rVV10": -0.07, "RPBE": -0.15, "TASK": -0.01}]}, {"quantity": "the electron barrier at the top electrode, with the polarisation pointing away from it, with HSE06's band edges, in eV", "methods_and_checks": ["Each is a shorted, periodic stack at 0 K, relaxed in r²SCAN+rVV10 in VASP from one domain, with interfaces that the learned potential PET-MAD proposed. The other methods are single points on that structure. The electrodes are strained onto the film, by amounts and in cells that can differ between members. An alloy is one ordered arrangement. A stack with an electrode of pure Fe, Co or Ni has collinear spin, and any other has no spin, even if it's magnetic. A barrier is the distance from the Fermi level to the film's band edge, extrapolated to its outermost cations along the straight line of the electrostatic potential at its middle's atoms, whose slope is the field. In a polar (001) fluorite that line is fitted with a tail from each face, which falls to 31% a plane, so its field is the one that the middle would have without the faces' distortions. The values with HSE06's edges are r²SCAN+rVV10's, moved by HSE06's shift of the edge in the film's bulk, so for one bulk their changes are r²SCAN+rVV10's own. These ideal interfaces miss our marks against measured ones, which are rough, oxidised and full of defects. Our 52 barriers with HSE06's edges are a mean of 0.6 eV (28%) off, counting three that we couldn't calculate as wholly wrong, and their changes between electrodes 0.47 eV (94%), with 71% of signs right. In GaN the Fermi level always came out too near the valence band, by up to 1.2 eV. In our own tests, HSE06 in the whole stack differed from its edges alone by a mean of 0.15 eV, and by up to 0.7 (25%). An electrode twice as thick moved two stacks' barriers by up to 0.07 eV (3%), and Quantum ESPRESSO matched VASP's PBEsol barriers to a mean of 0.01 eV (under 1%). Faces of nearly the same energy can have very different barriers, and the search can miss a lower one. Between HfO₂, Hf₀.₅Zr₀.₅O₂ and ZrO₂ on one electrode, beyond the usual shift between those films, 30% of the barriers differed by over 0.25 eV (14% of their mean), and the worst by 2.5 eV, which can reverse the change on switching. So such a difference may come from the face that was found, and not from the film or electrode."], "members": [{"member": "ending in BaO", "note": "It has doubts on the k-mesh and a barrier that electrons in the film probably pin. ", "HSE06's edges on r²SCAN+rVV10's line-up": 0.42}, {"member": "ending in TiO₂", "note": "It has doubts on the k-mesh and spin. ", "HSE06's edges on r²SCAN+rVV10's line-up": 0.99}]}, {"quantity": "the electron barrier at the top electrode, with the polarisation pointing away from it, in eV", "methods_and_checks": ["Each is a shorted, periodic stack at 0 K, relaxed in r²SCAN+rVV10 in VASP from one domain, with interfaces that the learned potential PET-MAD proposed. The other methods are single points on that structure. The electrodes are strained onto the film, by amounts and in cells that can differ between members. An alloy is one ordered arrangement. A stack with an electrode of pure Fe, Co or Ni has collinear spin, and any other has no spin, even if it's magnetic. A barrier is the distance from the Fermi level to the film's band edge, extrapolated to its outermost cations along the straight line of the electrostatic potential at its middle's atoms, whose slope is the field. In a polar (001) fluorite that line is fitted with a tail from each face, which falls to 31% a plane, so its field is the one that the middle would have without the faces' distortions. These ideal interfaces miss our marks against measured ones, which are rough, oxidised and full of defects. Our 52 barriers with HSE06's edges are a mean of 0.6 eV (28%) off, counting three that we couldn't calculate as wholly wrong, and their changes between electrodes 0.47 eV (94%), with 71% of signs right. In GaN the Fermi level always came out too near the valence band, by up to 1.2 eV. In our own tests, HSE06 in the whole stack differed from its edges alone by a mean of 0.15 eV, and by up to 0.7 (25%). An electrode twice as thick moved two stacks' barriers by up to 0.07 eV (3%), and Quantum ESPRESSO matched VASP's PBEsol barriers to a mean of 0.01 eV (under 1%). Faces of nearly the same energy can have very different barriers, and the search can miss a lower one. Between HfO₂, Hf₀.₅Zr₀.₅O₂ and ZrO₂ on one electrode, beyond the usual shift between those films, 30% of the barriers differed by over 0.25 eV (14% of their mean), and the worst by 2.5 eV, which can reverse the change on switching. So such a difference may come from the face that was found, and not from the film or electrode."], "members": [{"member": "ending in BaO", "note": "It has doubts on the k-mesh and a barrier that electrons in the film probably pin. ", "PBEsol": -0.02, "RPBE": 0.01, "TASK": 0.06}, {"member": "ending in TiO₂", "note": "It has doubts on the k-mesh and spin. ", "PBEsol": 0.45, "LDA": 0.42, "RPBE": 0.49, "TASK": 0.75}]}, {"quantity": "the upward polarisation in the film's middle, as a share of the bulk's at the same strain, after relaxing from the upward state", "methods_and_checks": ["Each is a shorted, periodic stack at 0 K, relaxed in r²SCAN+rVV10 in VASP from one domain, with interfaces that the learned potential PET-MAD proposed. The other methods are single points on that structure. The electrodes are strained onto the film, by amounts and in cells that can differ between members. An alloy is one ordered arrangement. A stack with an electrode of pure Fe, Co or Ni has collinear spin, and any other has no spin, even if it's magnetic. The barriers' changes on switching also miss our mark. Eight are a mean of 0.7 eV (130%) from measured ones, which is worse than guessing no change. SrRuO₃'s screening length on BaTiO₃ is 2.1 and 3.4 times two measured ones. An electrode twice as thick moved two stacks' changes by 0.05 eV (14 and 10%). Faces of nearly the same energy can have very different barriers, and the search can miss a lower one. Between HfO₂, Hf₀.₅Zr₀.₅O₂ and ZrO₂ on one electrode, beyond the usual shift between those films, 30% of the barriers differed by over 0.25 eV (14% of their mean), and the worst by 2.5 eV, which can reverse the change on switching. So such a difference may come from the face that was found, and not from the film or electrode."], "members": [{"member": "ending in BaO", "note": "It has doubts on the k-mesh and a barrier that electrons in the film probably pin. ", "r²SCAN+rVV10": 0.91}, {"member": "ending in TiO₂", "note": "It has doubts on the k-mesh and spin. "}]}, {"quantity": "the top electrode's electron barrier with the polarisation pointing away from it, less that with it pointing towards it, in eV", "methods_and_checks": ["Each is a shorted, periodic stack at 0 K, relaxed in r²SCAN+rVV10 in VASP from one domain, with interfaces that the learned potential PET-MAD proposed. The other methods are single points on that structure. The electrodes are strained onto the film, by amounts and in cells that can differ between members. An alloy is one ordered arrangement. A stack with an electrode of pure Fe, Co or Ni has collinear spin, and any other has no spin, even if it's magnetic. A barrier is the distance from the Fermi level to the film's band edge, extrapolated to its outermost cations along the straight line of the electrostatic potential at its middle's atoms, whose slope is the field. In a polar (001) fluorite that line is fitted with a tail from each face, which falls to 31% a plane, so its field is the one that the middle would have without the faces' distortions. A cubic electrode on a perovskite starts from one registry in both polarities, and otherwise each polarity has its own lowest interfaces. A change in their bonding can outweigh the imperfect screening, and reverse the sign. The barriers' changes on switching also miss our mark. Eight are a mean of 0.7 eV (130%) from measured ones, which is worse than guessing no change. SrRuO₃'s screening length on BaTiO₃ is 2.1 and 3.4 times two measured ones. An electrode twice as thick moved two stacks' changes by 0.05 eV (14 and 10%). Faces of nearly the same energy can have very different barriers, and the search can miss a lower one. Between HfO₂, Hf₀.₅Zr₀.₅O₂ and ZrO₂ on one electrode, beyond the usual shift between those films, 30% of the barriers differed by over 0.25 eV (14% of their mean), and the worst by 2.5 eV, which can reverse the change on switching. So such a difference may come from the face that was found, and not from the film or electrode."]}, {"quantity": "the top electrode's effective screening length, in Å", "methods_and_checks": ["Each is a shorted, periodic stack at 0 K, relaxed in r²SCAN+rVV10 in VASP from one domain, with interfaces that the learned potential PET-MAD proposed. The other methods are single points on that structure. The electrodes are strained onto the film, by amounts and in cells that can differ between members. An alloy is one ordered arrangement. A stack with an electrode of pure Fe, Co or Ni has collinear spin, and any other has no spin, even if it's magnetic. A barrier is the distance from the Fermi level to the film's band edge, extrapolated to its outermost cations along the straight line of the electrostatic potential at its middle's atoms, whose slope is the field. In a polar (001) fluorite that line is fitted with a tail from each face, which falls to 31% a plane, so its field is the one that the middle would have without the faces' distortions. The effective screening length is ε₀ times the barrier's change on switching, over the displacement field's. A cubic electrode on a perovskite starts from one registry in both polarities, and otherwise each polarity has its own lowest interfaces. A change in their bonding can outweigh the imperfect screening, and reverse the sign. The barriers' changes on switching also miss our mark. Eight are a mean of 0.7 eV (130%) from measured ones, which is worse than guessing no change. SrRuO₃'s screening length on BaTiO₃ is 2.1 and 3.4 times two measured ones. An electrode twice as thick moved two stacks' changes by 0.05 eV (14 and 10%). Faces of nearly the same energy can have very different barriers, and the search can miss a lower one. Between HfO₂, Hf₀.₅Zr₀.₅O₂ and ZrO₂ on one electrode, beyond the usual shift between those films, 30% of the barriers differed by over 0.25 eV (14% of their mean), and the worst by 2.5 eV, which can reverse the change on switching. So such a difference may come from the face that was found, and not from the film or electrode."]}, {"quantity": "the field along the polarisation, in MV/cm", "methods_and_checks": ["Each is a shorted, periodic stack at 0 K, relaxed in r²SCAN+rVV10 in VASP from one domain, with interfaces that the learned potential PET-MAD proposed. The other methods are single points on that structure. The electrodes are strained onto the film, by amounts and in cells that can differ between members. An alloy is one ordered arrangement. A stack with an electrode of pure Fe, Co or Ni has collinear spin, and any other has no spin, even if it's magnetic. A barrier is the distance from the Fermi level to the film's band edge, extrapolated to its outermost cations along the straight line of the electrostatic potential at its middle's atoms, whose slope is the field. In a polar (001) fluorite that line is fitted with a tail from each face, which falls to 31% a plane, so its field is the one that the middle would have without the faces' distortions. A cubic electrode on a perovskite starts from one registry in both polarities, and otherwise each polarity has its own lowest interfaces. A change in their bonding can outweigh the imperfect screening, and reverse the sign. The barriers' changes on switching also miss our mark. Eight are a mean of 0.7 eV (130%) from measured ones, which is worse than guessing no change. SrRuO₃'s screening length on BaTiO₃ is 2.1 and 3.4 times two measured ones. An electrode twice as thick moved two stacks' changes by 0.05 eV (14 and 10%). Faces of nearly the same energy can have very different barriers, and the search can miss a lower one. Between HfO₂, Hf₀.₅Zr₀.₅O₂ and ZrO₂ on one electrode, beyond the usual shift between those films, 30% of the barriers differed by over 0.25 eV (14% of their mean), and the worst by 2.5 eV, which can reverse the change on switching. So such a difference may come from the face that was found, and not from the film or electrode."]}, {"quantity": "the electron barrier with the polarisation pointing away from the electrode, where HSE06 was also run in the whole stack, in eV", "methods_and_checks": ["Each is a shorted, periodic stack at 0 K, relaxed in r²SCAN+rVV10 in VASP from one domain, with interfaces that the learned potential PET-MAD proposed. The other methods are single points on that structure. The electrodes are strained onto the film, by amounts and in cells that can differ between members. An alloy is one ordered arrangement. A stack with an electrode of pure Fe, Co or Ni has collinear spin, and any other has no spin, even if it's magnetic. A barrier is the distance from the Fermi level to the film's band edge, extrapolated to its outermost cations along the straight line of the electrostatic potential at its middle's atoms, whose slope is the field. In a polar (001) fluorite that line is fitted with a tail from each face, which falls to 31% a plane, so its field is the one that the middle would have without the faces' distortions. The values with HSE06's edges are r²SCAN+rVV10's, moved by HSE06's shift of the edge in the film's bulk, so for one bulk their changes are r²SCAN+rVV10's own. These ideal interfaces miss our marks against measured ones, which are rough, oxidised and full of defects. Our 52 barriers with HSE06's edges are a mean of 0.6 eV (28%) off, counting three that we couldn't calculate as wholly wrong, and their changes between electrodes 0.47 eV (94%), with 71% of signs right. In GaN the Fermi level always came out too near the valence band, by up to 1.2 eV. In our own tests, HSE06 in the whole stack differed from its edges alone by a mean of 0.15 eV, and by up to 0.7 (25%). An electrode twice as thick moved two stacks' barriers by up to 0.07 eV (3%), and Quantum ESPRESSO matched VASP's PBEsol barriers to a mean of 0.01 eV (under 1%). Faces of nearly the same energy can have very different barriers, and the search can miss a lower one. Between HfO₂, Hf₀.₅Zr₀.₅O₂ and ZrO₂ on one electrode, beyond the usual shift between those films, 30% of the barriers differed by over 0.25 eV (14% of their mean), and the worst by 2.5 eV, which can reverse the change on switching. So such a difference may come from the face that was found, and not from the film or electrode."], "members": [{"member": "ending in BaO", "note": "It has doubts on the k-mesh and a barrier that electrons in the film probably pin. ", "HSE06's edges on r²SCAN+rVV10's line-up": 0.42, "HSE06 in the whole stack": 0.37}, {"member": "ending in TiO₂", "note": "It has doubts on the k-mesh and spin. ", "HSE06's edges on r²SCAN+rVV10's line-up": 0.99, "HSE06 in the whole stack": 1.07}], "agreement": {"margin": 0.05, "HSE06 in the whole stack against HSE06's edges on r²SCAN+rVV10's line-up": {"on_each_member's_sign": {"agree": 2, "disagree": 0}, "on_each_pair's_order": {"agree": 1, "disagree": 0}, "mean_difference": 0.015, "mean_absolute_difference_as_percent_of_the_mean_size": 9.2, "mean_absolute_difference_in_changes_between_members_as_percent_of_their_mean_size": 22.8}}}, {"quantity": "the electron barrier with the polarisation pointing towards the electrode, where HSE06 was also run in the whole stack, in eV", "methods_and_checks": ["Each is a shorted, periodic stack at 0 K, relaxed in r²SCAN+rVV10 in VASP from one domain, with interfaces that the learned potential PET-MAD proposed. The other methods are single points on that structure. The electrodes are strained onto the film, by amounts and in cells that can differ between members. An alloy is one ordered arrangement. A stack with an electrode of pure Fe, Co or Ni has collinear spin, and any other has no spin, even if it's magnetic. A barrier is the distance from the Fermi level to the film's band edge, extrapolated to its outermost cations along the straight line of the electrostatic potential at its middle's atoms, whose slope is the field. In a polar (001) fluorite that line is fitted with a tail from each face, which falls to 31% a plane, so its field is the one that the middle would have without the faces' distortions. The values with HSE06's edges are r²SCAN+rVV10's, moved by HSE06's shift of the edge in the film's bulk, so for one bulk their changes are r²SCAN+rVV10's own. These ideal interfaces miss our marks against measured ones, which are rough, oxidised and full of defects. Our 52 barriers with HSE06's edges are a mean of 0.6 eV (28%) off, counting three that we couldn't calculate as wholly wrong, and their changes between electrodes 0.47 eV (94%), with 71% of signs right. In GaN the Fermi level always came out too near the valence band, by up to 1.2 eV. In our own tests, HSE06 in the whole stack differed from its edges alone by a mean of 0.15 eV, and by up to 0.7 (25%). An electrode twice as thick moved two stacks' barriers by up to 0.07 eV (3%), and Quantum ESPRESSO matched VASP's PBEsol barriers to a mean of 0.01 eV (under 1%). Faces of nearly the same energy can have very different barriers, and the search can miss a lower one. Between HfO₂, Hf₀.₅Zr₀.₅O₂ and ZrO₂ on one electrode, beyond the usual shift between those films, 30% of the barriers differed by over 0.25 eV (14% of their mean), and the worst by 2.5 eV, which can reverse the change on switching. So such a difference may come from the face that was found, and not from the film or electrode."]}]}